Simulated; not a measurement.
{"title": "Selective deposition: MoO₂Cl₂ [dichlorodioxomolybdenum] on a layer of the inhibitor hexyne [3-hexyne] on bare Pt(111)", "layer": {"each_molecule_binds_by": "hexyne → C₆H₉* + ½ H₂", "molecules_in_the_full_cell": 5, "molecules_per_nm2": 3.0, "note": "The layer is taken as given here, whether or not it would form and last at a process's temperature."}, "notation": "A star marks what is bound to the surface, and an inhibitor's group is written as its formula in square brackets.", "series": [{"series": "Selective deposition: MoO₂Cl₂ [dichlorodioxomolybdenum] on a layer of hexyne [3-hexyne] on each surface", "what_changes": "the surface"}, {"series": "Selective deposition: each precursor on a layer of hexyne [3-hexyne] on bare Pt(111)", "what_changes": "the precursor"}, {"series": "Selective deposition: MoO₂Cl₂ [dichlorodioxomolybdenum] on a layer of each inhibitor on bare Pt(111)", "what_changes": "the inhibitor"}], "method": {"slab": "The slab was cut from the bulk crystal, with 4 atomic layers. The lowest 2 are held at the bulk's places. Its pattern was then repeated in a wider cell. Learned potentials proposed the layer's packing. For this record DFT relaxed all but the 50 held atoms of the slab's 175 (Pt₁₀₀C₃₀H₄₅), in a periodic cell of 13.88 by 13.88 Å at 120° (1.67 nm²) that is 27.5 Å high. Those atoms and that height are the full layer's.", "dft": "Plane-wave PAW DFT, with a cutoff of 570 eV (around which the plane waves fade out), a 2×2 mesh of k-points shifted from Γ by 0.5 and 0.5 of a step, Gaussian smearing of 0.2 eV and a dipole correction. Each gas is one molecule in a box, at the same cutoff. Structures were converged on r²SCAN+rVV10's own forces, to 0.05 eV/Å, or at worst 0.1, unless a doubt says otherwise, by our optimiser, in which a learned potential only chooses the next point. Each energy is then a single point with a search for lower electronic states, magnetic ones included. The values in optB88-vdW and rev-vdW-DF2 are such single points on r²SCAN+rVV10's structures, and not those methods' own minima or saddles.", "search": "The structures were proposed by the potential PET-MAD (PET-MAD-S 1.6, learned from r²SCAN without spin), with D3(BJ) added. For binding, the whole precursor was dropped on the layer from up to 32 starts, and the lowest were briefly annealed with the layer. A reaction's own start counts as bound too, unless the potential's way in to it has a hump that would hinder it. A lower start behind such a hump is noted, or listed as a reaction if it binds by over 1.8 eV. Each search's energies count from the lowest, in DFT, of a few forms of the layer alone, among them any lower one that it had itself made. These reactions were searched, unless a note says otherwise: the sort that is fastest on the clean face and up to two others, at the roomiest places that the layer leaves, and the likeliest of a few sorts of attack on the inhibitor. For each, the precursor was lowered into the layer from up to 32 starts, held with its bonds half made, and annealed. The lowest structures were climbed to saddles, or scanned along those bonds. Where the top was low, the precursor was also drawn back out by stages, to look for a higher point on its way in. DFT then converged the best path's top and its products, but didn't follow the path between them. A saddle has a negative curvature in DFT along the reacting bonds, and may have soft unstable motions besides. Where none was reached, the top is a structure that springs held, without the springs' energy, which can lie above or below the true saddle. Where the way in has a top too, the values are for the one whose free energy at 500 K is estimated to be higher, and each rate takes whichever is higher by its own method and temperature. A second learned potential also annealed some of the best structures, and its structure is used where DFT found that clearly lower. A lower pose or path, or another reaction altogether, may exist.", "states": "All of these are r²SCAN+rVV10's, unless a key names another method. An atom's number is its place in the cell, and a bonded neighbour is any atom within about 1.3 times the sum of the covalent radii, which at a saddle can be a mere contact. Energies count from the surface before the step, with any arriving gas far away. The dipole is the whole cell's, and is positive where its positive end is on top. The room above a site is the mean distance to the inhibitors' nearest heavy atom from points 1.5, 3 and 4.5 Å above it, each counted up to 6 Å. Positions are those of the precursor and the atoms that hold it, with the vacuum along +z.", "rates": "Rates are by transition-state theory, from each named method's energies on r²SCAN+rVV10's structures, with a value for each temperature. The spread is the range of the methods' logarithms. rev-vdW-DF2 and optB88-vdW are close kin, so their agreement shows little. Gases are ideal, with their translation, rigid rotation, symmetry number and spin. Vibrations from the clean face are r²SCAN+rVV10's harmonic ones for the same sort of state without the inhibitor, so they leave out any entropy that crowding takes. Estimated vibrations come from a rule of ours, which turns a gas's rigid motions into soft vibrations and is fitted to calculated ones, so their prefactors are only typical ones. On 919 calculated states, most of them outside that fit, it misses the free energy's thermal part by 12% on average (about 13-fold in a rate at 280 °C), and by far more with bulky ligands, so it's shifted to match a like calculated state where there is one. Every site is taken to cover 0.2 nm², to match the calculated one, to ignore its neighbours and to trap each molecule that strikes it while it's empty. Desorption follows from that by detailed balance. “At once” marks a constant over kT/h, about 10¹³ s⁻¹, where this theory fails and no spread is given. A reaction's rate is how fast an unreacted site is converted for good, if that were its only reaction. A product can fall back until its by-product leaves, or until a further step uses it up, which is assumed to take a second. Only the time that a site spends unreacted is counted, so a rate can exceed that step's. The rate includes the wait for a molecule, so it can't exceed the collisions, and methods that all reach that limit may still differ on the barrier. Tunnelling, other conformers and a weakly bound molecule's free gliding are left out, so the spread isn't the whole error. These are single steps on an ideal face, and not rates of growth."}, "known_errors": ["This method's transition states missed our check against measurements: r²SCAN+rVV10 put 18 of 19, mostly of small molecules on silicon and metals, lower against the gas than experiments do, and was off by 0.38 eV on average (76% of their mean size, or 3.7 decades in a rate at 250 °C), and rev-vdW-DF2 by 0.30 eV (59%). A second check judged r²SCAN+rVV10's mean errors by pass marks that we fixed beforehand. Its measurements are mostly of small molecules, and its desorptions mostly of weakly bound ones, near 200 K. The 55 free-energy barriers to desorption from metals were 22% off, mostly too high, which passes, but is no better than guessing one value for all (rev-vdW-DF2 was 30% off, mostly too low, and misses). Without Au and Ag r²SCAN+rVV10's error is 32%, which would miss. The 31 on bare oxides and graphite were 18% off, which passes (rev-vdW-DF2 was 29% off, and misses). The 20 prefactors of desorption were 1.5 decades off, mostly too high, which only just passes, but is no better than guessing one value for all. The 16 free-energy barriers to a first reaction on metals were 26% off, mostly too low, which misses (rev-vdW-DF2 was 26% off, mostly too low, and misses). The 14 free-energy barriers to a layer's decomposition on metals were 51% off, mostly too high, which misses, and is no better than guessing one value for all (rev-vdW-DF2 was 50% off, and misses). The worst was four times too high, in a perfect layer that left its fragments no free site, and 3 more layers gave no value. The 10 chances that a precursor reacts at a collision were 4.2 decades off, too high in 8, which misses, and is no better than guessing one value for all (rev-vdW-DF2 was 4.0 decades off, too high in 8, and misses). About half of those references are our estimates from the dose that saturates a face, whereas the calculation is for its best site. The 12 chances that H₂ or CH₄ reacts at a collision with a metal were 1.6 decades off, too high in 12, which passes (rev-vdW-DF2 was 1.0 decades off, too high in 10, and passes). The 43 full layers' densities were 27% off, which misses. On metals the outcome was right for 42 of 43 molecules that react on heating, and 18 of 27 that leave whole, which misses. Another 5 of its slowest cases hadn't ended. No rate was checked for a precursor of Mo, Ru or Hf, on a native oxide, or for any precursor on a layer.", "The layer is one packing in a small periodic cell, on an ideal slab, and a missing molecule repeats in every cell. A real layer has a range of gaps, and boundaries and dirt, and can spread aside to make room. A co-reactant can also change it, as by hydrolysing a silane's remaining ligands. So these numbers don't say whether a real film grows. No barrier in a layer has been checked against a measurement.", "Forty cases on layers were searched again, from another seed and with twice the effort. In r²SCAN+rVV10, 76 bound states moved by 0.06 eV on average (5% of the binding), and three were lower by 0.2 to 0.9 eV. 126 reactions' tops moved by 0.15 eV (13% of their mean distance from the gas's level): 12 were lower by 0.2 to 1.3 eV, and 14 higher by 0.2 to 1.0. So the fastest rate at 250 °C moved over a hundredfold on 17 of 75 faces. Both searches share their potentials and their rules for sites, and can miss the same path.", "Outside the rates, energies are electronic ones, extrapolated to no smearing, with no zero-point, thermal or entropy terms and no spin–orbit coupling. They hold for this slab and coverage, and the slab's size wasn't varied for this case.", "These are calculated steps on ideal slabs, and no forecast of whether or where a film grows, even where the methods agree. A rule that we built on such steps called 22 of 50 published cases of selective deposition rightly (44%), where always saying “no selectivity” gets 25."], "on_the_full_layer": {"the_layer_alone": {"room_above_the_roomiest_site_Å": 2.6, "work_function_eV": 3.57, "dipole_e_Å": 2.1}, "binding": {"value": {"quantity": "adsorption energy of the whole precursor, which is negative where it binds", "eV": {"r²SCAN+rVV10": -0.73, "optB88-vdW": -0.83, "rev-vdW-DF2": -0.64}, "agreement": "The slab's 3 methods with dispersion agree on the sign, and span 0.19 eV, or 26% of r²SCAN+rVV10's value."}, "held_by": "no bond or hydrogen bond, going by distances", "shortest_distances_Å": {"its O to an inhibitor's H": 2.4}, "height_of_its_Mo_above_the_undisturbed_layer's_highest_heavy_atom_Å": 1.5, "bader_charge_of_the_bound_molecule_e": -0.37}, "reactions": [{"sort": "scission of its Mo–Cl bond", "equation": "MoO₂Cl₂ → MoO₂Cl* + Cl*", "outcome": "DFT converged a saddle. On the way in between the inhibitors, the potential found no hump that lay above both its own top of the reaction and a level 1.1 eV under the gas.", "doubts": ["Some of these results are doubtful; see the notes after them."], "values": [{"quantity": "energy of the saddle, from the layer and the gas apart", "eV": {"r²SCAN+rVV10": 1.36, "optB88-vdW": 1.48, "rev-vdW-DF2": 1.64}, "agreement": "The slab's 3 methods with dispersion agree on the sign, and span 0.28 eV, or 21% of r²SCAN+rVV10's value."}, {"quantity": "barrier, from the bound precursor to the saddle", "eV": {"r²SCAN+rVV10": 2.09, "optB88-vdW": 2.31, "rev-vdW-DF2": 2.27}, "agreement": "The slab's 3 methods with dispersion span 0.22 eV, or 11% of r²SCAN+rVV10's value."}, {"quantity": "that top less the same reaction's on the clean face, each from its own reactants apart, in its own cell and at its own best site, which needn't be the same one", "eV": {"r²SCAN+rVV10": 2.96, "optB88-vdW": 2.58, "rev-vdW-DF2": 2.73}, "agreement": "The slab's 3 methods with dispersion agree on the sign, and span 0.38 eV, or 13% of r²SCAN+rVV10's value."}, {"quantity": "reaction energy with all the products on the surface, from the layer and the gas apart", "eV": {"r²SCAN+rVV10": 0.9, "optB88-vdW": 1.16, "rev-vdW-DF2": 1.25}, "agreement": "The slab's 3 methods with dispersion agree on the sign, and span 0.35 eV, or 39% of r²SCAN+rVV10's value."}], "states": [{"state": "the reaction's top", "energy_eV": 1.36, "lengths_Å": {"Mo176–Cl180": 3.42, "Mo176–Pt93": 3.19, "Cl180–Pt88": 2.68}, "height_of_its_Mo_above_the_undisturbed_layer's_highest_heavy_atom_Å": -1.7, "bonded_neighbours_Å": {"Pt88": "Cl180 2.68, 9 Pt at 2.71 to 2.83", "Pt93": "Cl180 2.46, 9 Pt at 2.74 to 2.88, Mo176 3.19", "Mo176": "O177 1.68, O178 1.76, Cl179 2.38, Pt94 2.62, Pt97 2.79, Pt93 3.19", "Cl180": "Pt93 2.46, Pt88 2.68"}, "bader_charges_e": {"Pt88": 0.05, "Pt93": -0.01, "Mo176": 2.17, "Cl180": -0.47}, "work_function_eV": 4.06, "dipole_e_Å": 1.65}, {"state": "the products on the surface", "energy_eV": 0.9, "lengths_Å": {"Mo176–Cl180": 4.8, "Mo176–Pt93": 3.4, "Cl180–Pt88": 2.38}, "height_of_its_Mo_above_the_undisturbed_layer's_highest_heavy_atom_Å": -1.7, "bonded_neighbours_Å": {"Pt88": "Cl180 2.38, 9 Pt at 2.73 to 2.86", "Pt93": "9 Pt at 2.74 to 2.83", "Mo176": "O177 1.69, O178 1.76, Cl179 2.31, Pt94 2.52, Pt97 2.82, Pt77 3.28", "Cl180": "Pt88 2.38"}, "bader_charges_e": {"Pt88": 0.13, "Pt93": -0.1, "Mo176": 2.16, "Cl180": -0.49}, "work_function_eV": 3.99, "dipole_e_Å": 1.72}], "positions_Å": {"the reaction's top": "Pt88 8.35 1.59 12.72; Pt93 11.11 1.60 12.88; Pt94 12.38 4.02 12.98; Pt97 13.92 1.58 12.91; Mo176 12.92 2.78 15.22; O177 13.87 4.01 15.86; O178 13.96 1.38 15.03; Cl179 11.98 2.17 17.32; Cl180 9.81 1.38 14.96"}, "notes_on_the_results": {"doubts": ["Its saddle wasn't followed down to the reactants and the products."]}}], "not_searched": ["No attack on the inhibitor was searched, since none of the usual sorts suits it and this precursor."], "rates": {"celsius": [250, 400, 550], "gas_pressure_Pa": 10, "log10_collisions_with_a_site_per_second": [4.2, 4.2, 4.1], "the_whole_molecule": {"vibrations": "estimated", "entropy_of_adsorption_J_per_mol_K_at_400_C_and_1_bar": -163, "desorption": {"log10_prefactor_per_second_at_400_C": 16.4, "arrhenius_activation_energy_eV_at_400_C": {"r²SCAN+rVV10": 0.58, "rev-vdW-DF2": 0.49, "optB88-vdW": 0.69}, "log10_rate_constant_per_second": {"r²SCAN+rVV10": [10.8, 12.1, 12.8], "rev-vdW-DF2": [11.7, 12.8, "at once"], "optB88-vdW": [9.8, 11.3, 12.2], "spread": [1.9, 1.5, null]}}, "log10_share_of_sites_taken_if_it_did_not_react": {"r²SCAN+rVV10": [-6.6, -7.9, -8.7], "rev-vdW-DF2": [-7.5, -8.6, -9.3], "optB88-vdW": [-5.6, -7.1, -8.1], "spread": [1.9, 1.5, 1.2]}}, "reactions": [{"equation": "MoO₂Cl₂ → MoO₂Cl* + Cl*", "note": "By r²SCAN+rVV10 at 250 °C its product mostly falls back, so its rate rests on the assumed further step, and would be higher if that is quicker.", "vibrations": "from the clean face and estimated", "over_its_transition_state_from_the_bound_molecule": {"log10_prefactor_per_second_at_400_C": 12.3, "arrhenius_activation_energy_eV_at_400_C": {"r²SCAN+rVV10": 2.08, "rev-vdW-DF2": 2.26, "optB88-vdW": 2.3}, "log10_rate_constant_per_second": {"r²SCAN+rVV10": [-7.8, -3.3, -0.5], "rev-vdW-DF2": [-9.5, -4.7, -1.6], "optB88-vdW": [-9.9, -4.9, -1.8], "spread": [2.1, 1.6, 1.3]}}, "log10_reverse_rate_constant_per_second": {"r²SCAN+rVV10": [8.3, 9.3, 9.9], "rev-vdW-DF2": [9.0, 9.8, 10.4], "optB88-vdW": [9.7, 10.4, 10.8], "spread": [1.4, 1.1, 0.9]}, "log10_rate_of_first_reaching_its_product_per_site_per_second": {"r²SCAN+rVV10": [-14.3, -11.2, -9.2], "rev-vdW-DF2": [-17.0, -13.3, -10.9], "optB88-vdW": [-15.4, -12.1, -9.9], "spread": [2.7, 2.1, 1.7]}, "log10_rate_per_site_per_second": {"r²SCAN+rVV10": [-22.6, -20.5, -19.1], "rev-vdW-DF2": [-26.0, -23.1, -21.2], "optB88-vdW": [-25.1, -22.4, -20.7], "spread": [3.4, 2.6, 2.1]}}]}}, "on_the_layer_with_one_molecule_missing": {"the_layer_alone": {"room_above_the_roomiest_site_Å": 3.1, "work_function_eV": 3.82, "dipole_e_Å": 1.85}, "binding": {"value": {"quantity": "adsorption energy of the whole precursor, which is negative where it binds", "eV": {"r²SCAN+rVV10": -1.54, "optB88-vdW": -1.22, "rev-vdW-DF2": -1.12}, "agreement": "The slab's 3 methods with dispersion agree on the sign, and span 0.42 eV, or 27% of r²SCAN+rVV10's value."}, "held_by": "bonding of its Mo to the face's Pt, bonding of its Cl to the face's Pt and bonding of its O to the face's Pt", "shortest_distances_Å": {"its O to the face's Pt": 2.17, "its Cl to the face's Pt": 2.4, "its Mo to the face's Pt": 2.56}, "height_of_its_Mo_above_the_undisturbed_layer's_highest_heavy_atom_Å": -1.6, "bader_charge_of_the_bound_molecule_e": -0.48}, "reactions": [{"sort": "scission of its Mo–Cl bond", "equation": "MoO₂Cl₂ → MoO₂Cl* + Cl*"}], "not_searched": ["No further reaction was searched, since in the learned potential the precursor reacts freely with the face itself."], "rates": {"celsius": [250, 400, 550], "gas_pressure_Pa": 10, "log10_collisions_with_a_site_per_second": [4.2, 4.2, 4.1], "the_whole_molecule": {"vibrations": "estimated", "entropy_of_adsorption_J_per_mol_K_at_400_C_and_1_bar": -181, "desorption": {"log10_prefactor_per_second_at_400_C": 17.4, "arrhenius_activation_energy_eV_at_400_C": {"r²SCAN+rVV10": 1.47, "rev-vdW-DF2": 1.04, "optB88-vdW": 1.15}, "log10_rate_constant_per_second": {"r²SCAN+rVV10": [3.2, 6.4, 8.4], "rev-vdW-DF2": [7.3, 9.6, 11.0], "optB88-vdW": [6.3, 8.8, 10.3], "spread": [4.1, 3.2, 2.6]}}, "log10_share_of_sites_taken_if_it_did_not_react": {"r²SCAN+rVV10": [0.0, -2.2, -4.3], "rev-vdW-DF2": [-3.1, -5.4, -6.9], "optB88-vdW": [-2.1, -4.6, -6.2], "spread": [3.1, 3.2, 2.6]}}, "reactions": [{"equation": "MoO₂Cl₂ → MoO₂Cl* + Cl*"}]}}, "run_times": ["annealing of the layer with the learned potential PET-MAD and D3(BJ), 2 runs (160 to 175 atoms): 310 to 560 s each on 16 vCPUs (Intel Xeon).", "search for the precursor's poses on the layer with the learned potential PET-MAD and D3(BJ), 2 runs (165 to 180 atoms): 1,075 to 1,103 s each on 16 vCPUs (AMD EPYC).", "search for the precursor's reaction in the layer with the learned potential PET-MAD and D3(BJ), 2 runs (165 to 180 atoms): 2,468 to 4,203 s each on 16 vCPUs (AMD EPYC).", "r²SCAN+rVV10 relaxation of a molecule in the DFT code, with the learned potential PET-MAD choosing the steps (5 atoms): 22 s on 8 vCPUs (AMD EPYC).", "r²SCAN+rVV10 single point of a molecule in the DFT code, with a search for lower electronic states (5 atoms): 30 s on 8 vCPUs (AMD EPYC).", "r²SCAN+rVV10 relaxation, with the learned potential PET-MAD choosing the steps, 13 runs (160 to 180 atoms): 167 to 2,321 s each on 16 vCPUs (AMD EPYC, Intel Xeon).", "anneals by molecular dynamics, and relaxations with a learned potential, and not DFT, 6 runs (165 to 180 atoms): 144 to 279 s each on one shared H100.", "a run of the DFT code that needed more memory, 3 runs (165 to 180 atoms): 884 to 3,087 s each on 16 vCPUs (AMD EPYC, Intel Xeon).", "r²SCAN+rVV10 single point, with a search for lower electronic states, 3 runs (165 to 180 atoms): 1,038 to 2,771 s each on 32 vCPUs (AMD EPYC, Intel Xeon).", "r²SCAN+rVV10 single point, with a search for lower electronic states, 5 runs (160 to 180 atoms): 1,987 to 7,020 s each on 16 vCPUs (AMD EPYC, Intel Xeon).", "r²SCAN+rVV10 search for a saddle in the DFT code, with the learned potential PET-MAD choosing the steps, 3 runs (165 to 180 atoms): 384 to 7,345 s each on 16 vCPUs (AMD EPYC, Intel Xeon).", "rev-vdW-DF2 single point, with a search for lower electronic states, 7 runs (160 to 180 atoms): 944 to 4,051 s each on 16 vCPUs (AMD EPYC, Intel Xeon).", "optB88-vdW single point, with a search for lower electronic states, 7 runs (160 to 180 atoms): 830 to 4,264 s each on 16 vCPUs (AMD EPYC, Intel Xeon).", "rev-vdW-DF2 single point of a molecule in the DFT code, with a search for lower electronic states (5 atoms): 27 s on 8 vCPUs (AMD EPYC).", "optB88-vdW single point of a molecule in the DFT code, with a search for lower electronic states (5 atoms): 28 s on 8 vCPUs (AMD EPYC).", "rev-vdW-DF2 single point, with a search for lower electronic states (180 atoms): 616 s on 32 vCPUs (AMD EPYC).", "optB88-vdW single point, with a search for lower electronic states (180 atoms): 494 s on 32 vCPUs (AMD EPYC)."]}